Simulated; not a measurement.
{"formula": "TlSrInF6", "space_group": "Imma", "property": "effective masses", "method": {"name": "r²SCAN without spin–orbit coupling or phonons, as the bare bands' conductivity masses, averaged over each edge's carriers at 300 K", "program": "The DFT code and BoltzTraP2 26.3.1", "known_error": "We have no test on bands as narrow as its holes', whose masses depend strongly on the functional, and whose real carriers often hop as small polarons, while in our tests the electrons' masses of 12 semiconductors were 8% off HSE06's."}, "notes": ["A carrier's mass is the harmonic mean over directions.", "The distance to the next band is the least at one k-point, among the states within 0.1 eV of the edge.", "Spin–orbit coupling on its heavy atoms can change the masses markedly.", "Coordinates of k are in the reciprocal axes of the conventional cell.", "The remaining notes are on the crystal's structure and ground state.", "Without spin–orbit coupling, the gap in r²SCAN of a halide of Tl or Pb is typically about 10% too narrow."], "values": {"electron_mass_mₑ": 1.3, "electron_masses_by_direction_mₑ": {"along a": 0.78, "along b": 0.98, "along c": 24}, "electron_density_of_states_mass_mₑ": 2.9, "effective_density_of_conduction_states_at_300_K_per_cm3": 1.3e+20, "conduction_bottom_at": "zone-boundary point k = (0.5, 0, 0.5)", "distance_to_the_next_conduction_band_eV": 0.97, "hole_mass_mₑ": 4.4, "hole_masses_by_direction_mₑ": {"along a": 2.3, "along c": 6.4, "along b": 10}, "hole_density_of_states_mass_mₑ": 6.9, "effective_density_of_valence_states_at_300_K_per_cm3": 4.6e+20, "valence_top_at": "near k = (0.4, 0, 0)", "distance_to_the_next_valence_band_eV": 0.01}, "structure": {"cell": {"a": 7.853, "b": 7.752, "c": 10.626}, "sites": [["Tl", "4e", 0, 0.25, 0.6404], ["Sr", "4c", 0.25, 0.25, 0.25], ["In", "4a", 0, 0, 0], ["F", "4e", 0, 0.25, 0.0827], ["F", "4e", 0, 0.25, 0.376], ["F", "16j", 0.1852, 0.0342, 0.867]], "relaxed_in": "r²SCAN", "starting_structure": "a calculated one from the Alexandria database"}, "ground_state": {"method": "r²SCAN", "program": "dft", "energy_above_hull_meV_per_atom": 83, "magnetic_order": "none"}, "run_times": {"this_property": ["r²SCAN single point with band energies, 5 runs (18 atoms, 3×3×3 k-mesh): from 9 s (bands at 38 k-points) to 29 s (bands at 320 k-points) on 16 vCPUs (Intel Xeon), summing to 96 s.", "r²SCAN single point with band energies (18 atoms, 3×3×3 k-mesh, bands at 1 k-point): 7 s on 4 vCPUs (Intel Xeon).", "BoltzTraP2, band interpolation and Boltzmann transport (18 atoms, 3 bands, 504 irreducible k-points): 3 s on 4 vCPUs (AMD EPYC).", "Together these used 26 vCPU-minutes."]}}